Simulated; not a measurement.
{"formula": "Bi2P4O13", "space_group": "C2/c", "property": "point defect", "of": {"defect": "N on O's site", "site": ["O", "4e", 0, 0.267, 0.25]}, "method": {"name": "r²SCAN supercell at one k-point, searched from several starting structures in PBEsol, relaxed in VASP, given its energies by single points in our DFT code, corrected for its size, and set against HSE06's band edges", "program": "VASP 6.6.1 for the supercells' structures, with our DFT code for their energies, our DFT code for the band edges and the permittivity, and pydefect 0.10.1 for the correction", "known_error": "Twenty-four acceptors' levels were 0.26 eV from measured ones on average, and mostly too deep; formation energies were 0.5 eV off for Schottky and Frenkel pairs, nearly all in halides, and a like calculation of neutral oxygen vacancies was 0.8 eV off. All those tests but the oxygen vacancies' had VASP's energies for the supercells, and not our DFT code's. The cells weren't relaxed again in our DFT code, which would usually change the energies only slightly. A capture's relaxation and emission peak are more sensitive to that."}, "notes": ["The remaining notes are on the crystal's structure and ground state.", "With spin–orbit coupling a gap in r²SCAN is usually too narrow, so it needn't be nearer the real one than the gap without."], "caution": "Some of these results are doubtful; see the notes after them.", "structure": {"cell": {"a": 12.035, "b": 6.906, "c": 13.291, "beta": 106.4}, "sites": [["Bi", "8f", 0.1963, -0.0003, 0.0597], ["P", "8f", 0.0105, 0.3569, 0.3632], ["P", "8f", 0.2303, 0.4942, 0.1592], ["O", "4e", 0, 0.267, 0.25], ["O", "8f", 0.0018, 0.1941, 0.4343], ["O", "8f", 0.0966, 0.4994, 0.1569], ["O", "8f", 0.112, 0.4926, 0.3935], ["O", "8f", 0.1999, 0.0061, 0.7272], ["O", "8f", 0.2476, 0.1802, 0.9025], ["O", "8f", 0.249, 0.3276, 0.5988]], "relaxed_in": "r²SCAN", "starting_structure": "a measured one from the Crystallography Open Database"}, "values": {"host_band_gap_eV": 6.33, "stable_charges": [1, 0, -1], "transition_levels": [{"charges": "+1/0", "above_valence_band_eV": null, "below_conduction_band_eV": null}, {"charges": "0/-1", "above_valence_band_eV": 1.95, "below_conduction_band_eV": 4.38}], "formation_energy_with_fermi_level_at_valence_band_top_eV": {"+1": null, "0": 2.54, "-1": 4.5}, "formation_energy_with_fermi_level_in_mid_gap_eV": 1.33, "growth_for_these_energies": {"favours_the_defect": "most", "chemical_potentials_from_elements_at_0_K_eV": {"N": -1.03, "O": -3.15}, "in_equilibrium_with": ["elemental Bi", "N₂ gas at 1000 K and 1 bar", "elemental P"]}, "unpaired_electrons": {"+1": null, "0": 1, "-1": 0}, "capture_of_a_carrier": {"charge_before": 0, "captures": "electron", "zero_phonon_line_eV": 4.38, "relaxation_energy_eV": 1.54, "mean_phonon_energy_meV": 92, "huang_rhys_factor": 16.7, "classical_barrier_to_nonradiative_capture_eV": 1.31, "emission_peak_if_radiative_eV": 2.84, "emission_width_at_300_K_eV": 0.91}}, "ground_state": {"method": "r²SCAN", "program": "our DFT code", "energy_above_hull_meV_per_atom": 0, "magnetic_order": "none"}, "notes_on_the_results": {"notes": ["Charges from +1 to −1 were calculated, in a supercell of 114 atoms whose images lie 12.0 Å apart. There, at one mean-value k-point, away from Γ, VASP relaxed twelve defect structures with PBEsol, and then, with r²SCAN, the best at each charge that the defect held. A relaxation stops, often at its first step in the second functional, once it is predicted to gain under 4 meV more in the first or 8 meV in the second, and that gain is counted. One that runs out of steps may have up to 50 meV left. The size correction (after Kumagai and Oba) uses a static permittivity of 10.0 to 17.5 by axis. Of three sites it is on the one that is lowest at a charge of −1, by 0.69 and 1.02 eV in PBEsol. Its other charges were started only there, and on another site its levels may differ. Of the seven sites that O has, only three were calculated.", "Aligned by the mean electrostatic potential, HSE06's valence-band top lies 0.78 eV below r²SCAN's, and its conduction-band bottom 0.23 eV above r²SCAN's, whose gap is 5.32 eV with the supercell's settings. These values leave out spin–orbit coupling, which narrows the ground state's gap by 1.00 eV. Unless it is said below, a deep level stays put while those edges move, so its depth changes by that edge's shift.", "The formation energies and levels are from single points in our DFT code with r²SCAN, at the same k-point, on the structures that VASP relaxed: the perfect cell's and the defect's at charges of +1, 0 and −1. The elements' energies are our DFT code's too, as the chemical potentials are. The structures, the spins, the orbitals that decide which states count and the relaxation that follows a capture are VASP's. So are r²SCAN's own gap and band edges above, and the energy by which the perfect crystal traps a carrier, which therefore compares only roughly with the energies here.", "At a charge of −1, it has 2 P at 1.56 Å, where O had 2 P at 1.60 Å. At a charge of 0, with one unpaired electron and 65% of the atoms' spin on one N, it has 2 P at 1.64 Å, where O had 2 P at 1.60 Å. At a charge of +1, with two unpaired electrons and 57% of the atoms' spin on one N, it has 2 P at 1.69 Å, where O had 2 P at 1.60 Å.", "At a charge of 0 the defect can capture an electron from the conduction-band bottom, which frees 4.38 eV. The atoms then move, by 3.0 amu^½ Å in mass-weighted distance, and give 1.54 eV to phonons, so the emission peaks at 2.84 eV. Of that relaxation, 0.43 eV is the correction for the cell's size, mostly for the ions' polarisation beyond it. The motion and its forces are only those within the cell. By the forces that set off that motion, the phonons' mean energy is 92 meV, and so the Huang–Rhys factor is 17. That makes the band 0.89 eV wide at half its height in the cold, and 0.91 eV at 300 K. The two states' parabolas cross 1.3 eV up, which is the classical barrier to capture without light. Any error in HSE06's gap passes into these energies. Stiff modes rule the phonons' mean energy, so the Huang–Rhys factor is a lower bound. The electron is taken from its band's edge, though by this method it first traps itself in this crystal, by 1.31 eV, which would lower the zero-phonon line by as much. In our tests in GaN, this method's emission peaks were 0.15 to 0.9 eV too low.", "N₂ and O₂ are taken as no richer than at 1000 K and 1 bar, and all else is at 0 K. With the Fermi level less than 1.83 eV below the conduction-band bottom its energy is below zero, so it would form until it had pushed the Fermi level back.", "By this method, the last hole at a charge of +1 is bound hardly more deeply, if at all, than one that traps itself in the perfect crystal, which gains 0.93 eV with its self-interaction avoided. So it may belong or pass to the host, and that charge may not be stable. Each charge's spin was chosen at a k-point that splits degenerate levels, and in PBEsol unless another came close there, so a higher one may be the true one. Only the nearest neighbours are listed, so longer bonds may be left out. In such a compound of Bi, HSE06's gap may be too wide as well as too narrow, and the levels' depths err with it. The edges' error also passes into the formation energies of charged states, and of those with a shallow or localised carrier.", "With two or more holes, this defect may have a lower structure than the search found, since the atoms around it can then bond or move in more ways than were tried. So the values that this is likeliest to change aren't given, and the others are for the structures that were found.", "The remaining notes are on the crystal's structure and ground state.", "Without spin–orbit coupling, a wide gap in r²SCAN of an oxide of Bi is typically within about 10% of the measured edge of absorption."]}, "run_times": {"this_property": ["Our DFT code, r²SCAN single point, 5 runs: from 23 s (38 atoms, 24 k-points) to 1.9 min (114 atoms, 1 k-point, spin-polarised, charged cell) on 4 vCPUs, summing to 6.0 min.", "Our DFT code, r²SCAN single point (38 atoms, 72 k-points): 15 s on 16 vCPUs (AMD EPYC).", "Our DFT code, HSE06 single point with band energies (38 atoms, 15 k-points, bands at 5 k-points): 4.8 min on 16 vCPUs (AMD EPYC).", "Our DFT code, r²SCAN single point with band energies (38 atoms, 50 k-points, bands at 4 k-points): 34 s on 4 vCPUs (Intel Xeon 6975P-C).", "Our DFT code, r²SCAN DFPT Γ-point phonons, permittivity and Born charges with their ground state (38 atoms, 24 k-points, further k-points of its own for the field's response): 2.4 min on 16 vCPUs (AMD EPYC).", "pydefect, finite-size charge corrections, 14 runs: 2 to 3 s each on 4 vCPUs, summing to 32 s.", "Its runs, timed or not, include those on the perfect crystal, and any on an element, but not those behind its hull of competing phases."]}}